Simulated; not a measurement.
{"series": "on bare anatase TiO₂(101): a precursor of Zr dissociates at its bond to NMe₂", "what_changes": "the rest of the precursor", "about": "These values are gathered from the members' own records, and the series may have further members that aren't given here. A pair of members is compared in the methods that have both. The methods disagree on it if two put it in opposite orders, each by more than any stated margin, and it's otherwise too close to tell if one is within that margin. Signs are counted likewise. A percentage is null where the mean size is within the margin. Agreement between methods doesn't show that they're right.", "quantities": [{"quantity": "the adsorption energy, in eV", "methods_and_checks": ["Plane-wave PAW DFT on slabs in VASP 6.6.1, with no zero-point terms. A learned potential proposed the structures, r²SCAN+rVV10 converged them, and any other method is a single point on those. This sort of step missed our check against measurements. Against 2 measured activation energies of water's and methanol's sticking on Si(001), with zero-point terms added, r²SCAN+rVV10 was off by 0.45 eV on average (123% of their mean size), and too low in each. On the same structures the error was 0.27 eV (74%) in HSE06-D3(BJ), 0.33 eV (92%) in rev-vdW-DF2, 0.15 eV (40%) in RPBE. An apparent activation energy of sticking is only a rough measure of the saddle's energy from the gas. No precursor was checked. These checks, and any counts of repeated searches, are from calculations in our DFT code, another code. On our DFT code's structures for 81 cases, VASP's barriers and energies differed from that code's by a mean 0.016 eV in r²SCAN+rVV10 (1.4% of their mean size), by 0.009 eV or less in HSE06-D3(BJ) and RPBE (under 1%), and by 0.031 eV in rev-vdW-DF2 (3%). In the 38 quickest of 64 cases that were repeated whole, r²SCAN+rVV10's values differed by a median 0.013 eV (1%). But three of those searches ended with another path or site, and had values up to fourfold, or 1.5 eV, apart. RPBE has no dispersion term, so can put a state that dispersion binds, as it does a large adsorbed molecule, far too high. The methods' agreement is therefore also counted without it."], "members": [{"member": "Zr(NMe₂)₄", "note": "Its own record lists a doubt. Its path starts with one bond already parted, for which no saddle was located.", "r²SCAN+rVV10": -3.8, "HSE06-D3(BJ)": -3.95, "rev-vdW-DF2": -3.18, "RPBE": 0.4}, {"member": "ZrCp(NMe₂)₃", "note": "Its own record lists a doubt. Its path starts with one bond already parted, for which no saddle was located. A deeper minimum, in which a bond had already parted, isn't counted.", "r²SCAN+rVV10": -1.75, "HSE06-D3(BJ)": -1.96, "rev-vdW-DF2": -1.35, "RPBE": 1.14}], "agreement": {"margin": 0.03, "all methods but RPBE": {"on_each_member's_sign": {"agree": 2, "disagree": 0}, "on_each_pair's_order": {"agree": 1, "disagree": 0}}, "all methods": {"on_each_member's_sign": {"agree": 0, "disagree": 2}, "on_each_pair's_order": {"agree": 1, "disagree": 0}}, "HSE06-D3(BJ) against r²SCAN+rVV10": {"on_each_member's_sign": {"agree": 2, "disagree": 0}, "on_each_pair's_order": {"agree": 1, "disagree": 0}, "mean_difference": -0.18, "mean_absolute_difference_as_percent_of_the_mean_size": 6.5, "mean_absolute_difference_in_changes_between_members_as_percent_of_their_mean_size": 2.9}, "rev-vdW-DF2 against r²SCAN+rVV10": {"on_each_member's_sign": {"agree": 2, "disagree": 0}, "on_each_pair's_order": {"agree": 1, "disagree": 0}, "mean_difference": 0.51, "mean_absolute_difference_as_percent_of_the_mean_size": 18.4, "mean_absolute_difference_in_changes_between_members_as_percent_of_their_mean_size": 10.7}, "RPBE against r²SCAN+rVV10": {"on_each_member's_sign": {"agree": 0, "disagree": 2}, "on_each_pair's_order": {"agree": 1, "disagree": 0}, "mean_difference": 3.54, "mean_absolute_difference_as_percent_of_the_mean_size": 127.7, "mean_absolute_difference_in_changes_between_members_as_percent_of_their_mean_size": 63.9}}}, {"quantity": "the reaction energy, in eV", "methods_and_checks": ["Plane-wave PAW DFT on slabs in VASP 6.6.1, with no zero-point terms. A learned potential proposed the structures, r²SCAN+rVV10 converged them, and any other method is a single point on those. This sort of step missed our check against measurements. Against 2 measured activation energies of water's and methanol's sticking on Si(001), with zero-point terms added, r²SCAN+rVV10 was off by 0.45 eV on average (123% of their mean size), and too low in each. On the same structures the error was 0.27 eV (74%) in HSE06-D3(BJ), 0.33 eV (92%) in rev-vdW-DF2, 0.15 eV (40%) in RPBE. An apparent activation energy of sticking is only a rough measure of the saddle's energy from the gas. No precursor was checked. These checks, and any counts of repeated searches, are from calculations in our DFT code, another code. On our DFT code's structures for 81 cases, VASP's barriers and energies differed from that code's by a mean 0.016 eV in r²SCAN+rVV10 (1.4% of their mean size), by 0.009 eV or less in HSE06-D3(BJ) and RPBE (under 1%), and by 0.031 eV in rev-vdW-DF2 (3%). In the 38 quickest of 64 cases that were repeated whole, r²SCAN+rVV10's values differed by a median 0.013 eV (1%). But three of those searches ended with another path or site, and had values up to fourfold, or 1.5 eV, apart. RPBE has no dispersion term, so can put a state that dispersion binds, as it does a large adsorbed molecule, far too high. The methods' agreement is therefore also counted without it."], "members": [{"member": "Zr(NMe₂)₄", "note": "Its own record lists a doubt.", "r²SCAN+rVV10": -3.73, "HSE06-D3(BJ)": -4.04, "rev-vdW-DF2": -3.2, "RPBE": -0.05}, {"member": "ZrCp(NMe₂)₃", "note": "Its own record lists a doubt. A deeper minimum, in which a bond had already parted, isn't counted.", "r²SCAN+rVV10": -3.81, "HSE06-D3(BJ)": -4.15, "rev-vdW-DF2": -3.26, "RPBE": 0.13}], "agreement": {"margin": 0.03, "all methods but RPBE": {"on_each_member's_sign": {"agree": 2, "disagree": 0}, "on_each_pair's_order": {"agree": 1, "disagree": 0}}, "all methods": {"on_each_member's_sign": {"agree": 1, "disagree": 1}, "on_each_pair's_order": {"agree": 0, "disagree": 1}}, "HSE06-D3(BJ) against r²SCAN+rVV10": {"on_each_member's_sign": {"agree": 2, "disagree": 0}, "on_each_pair's_order": {"agree": 1, "disagree": 0}, "mean_difference": -0.325, "mean_absolute_difference_as_percent_of_the_mean_size": 8.6, "mean_absolute_difference_in_changes_between_members_as_percent_of_their_mean_size": 37.5}, "rev-vdW-DF2 against r²SCAN+rVV10": {"on_each_member's_sign": {"agree": 2, "disagree": 0}, "on_each_pair's_order": {"agree": 1, "disagree": 0}, "mean_difference": 0.54, "mean_absolute_difference_as_percent_of_the_mean_size": 14.3, "mean_absolute_difference_in_changes_between_members_as_percent_of_their_mean_size": 25.0}, "RPBE against r²SCAN+rVV10": {"on_each_member's_sign": {"agree": 1, "disagree": 1}, "on_each_pair's_order": {"agree": 0, "disagree": 1}, "mean_difference": 3.81, "mean_absolute_difference_as_percent_of_the_mean_size": 101.1, "mean_absolute_difference_in_changes_between_members_as_percent_of_their_mean_size": 325.0}}}]}